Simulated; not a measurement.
{"material": "CoGa on InGaAs₂(110)", "family": "semiconductors under one contact", "design": {"semiconductor": "InGaAs2", "face": "(110)", "contact": "CoGa"}, "name": "CoGa on InGaAs₂(110)", "semiconductor": "InGaAs2", "semiconductor_face": "(110)", "contact": "CoGa", "contact_structure": "CsCl type", "contact_space_group": "Pm-3m", "spin": "parallel moments", "terminating_element": null, "segregated_element": null, "method": "Periodic cells of alternating semiconductor and contact, each with two interfaces and its own orientation of the contact, which takes the strain. The learned potential PET-MAD chose each cell's endings and arrangement. Our DFT code then relaxed all but the semiconductor's middle in r²SCAN (PAW, 480 eV). A barrier joins r²SCAN's Fermi level to the bulk's HSE06 band edges through the electrostatic potential in that middle, with spin–orbit coupling in the valence edge. It and the interface energy are means of the cell's two interfaces. The interface energy is against the bulk semiconductor and the strained contact, whose strain energy is the learned potential's, at the chemical potentials given, which are in the middle of any range that is left free, and against the pure element for any added atoms. That with no reservoir has each cell at the potentials that favour it least, of those that the two crystals allow with the difference between the two mixed elements held as given. A relaxation has settled once its forces are under 0.12 eV/Å and the next step promises under 0.03 eV, or once they are under 0.35 eV/Å and two steps have gained under 0.03 eV.", "check_against_measurements": {"summary": "The calculated electron barriers were compared with 84 published values, for cleanly laid metals and a few silicides on 16 semiconductors, and their difference between two semiconductors under one contact was 0.42 eV off (root mean square), or 0.38 eV without two partly finished cases. Diamond, SiC, GaN and ZnO were then set aside, as their barriers had been 0.6 to 1.2 eV off in separate checks of changing the contact, and on the other eleven it was 0.30 eV off, against 0.58 eV for predicting none, with barriers that were 0.16 eV too low on average, and nearly 0.4 eV on ZnS, ZnTe and CdTe. The difference between two contacts on one III–V crystal was worse than predicting none, and so was that between two nitrides or other such compounds on Si or Ge. On Ge, counting a later comparison, six of the seven contacts that were calculated under 0.35 eV measure 0.49 to 0.60. The ordered alloys, InAs, GaSb, AlSb, AlP, BP, BAs, BeTe, CdSe, the polar faces of CdS, compound contacts on any of these but Si and Ge, hole barriers, interface energies and the effect of changing the face are unchecked.", "properties": {"electron barrier": {"bar": "missed, with an error in a change of 0.42 eV, against a bar of 0.40 and 1.50 for predicting no change, once two partly finished cases are counted", "least_change_taken_as_resolved": "0.45 eV"}}, "failed": {"a barrier's change between two contacts on one III–V crystal": "an error in a change of 0.22 eV, against a bar of 0.40 and 0.17 for predicting no change", "a barrier's change between two nitrides or other such compounds on Si or Ge": "an error in a change of 0.36 eV, against a bar of 0.40 and 0.26 for predicting no change"}}, "notes": ["arsenic's chemical potential is against its layers as r²SCAN relaxed them, which lie much further apart than in grey arsenic", "every interface is clean and at 0 K; the search lets the outer 3 to 4 Å of each crystal mix, which for a reactive metal can take up most or all of the contact, as that may be only 11 Å thick", "the search is short and can miss the lowest arrangement, and the barriers have no image lowering or band bending", "the k-mesh is shifted to leave out the zone's centre, so states at a band's very edge aren't sampled; a negative barrier means that the Fermi level lies in the band, and its size is rough", "VASP supplied the band edges' small steps from the k-mesh to the true extrema, and the spin–orbit shift", "the two mixed elements' chemical potentials differ as the energies of formation of InAs and GaAs do, or as nearly as the contact allows", "the learned potential has no spin; in r²SCAN the moments were set parallel and no other order was tried, though the real crystal may be antiferromagnetic or nonmagnetic", "InGaAs₂ is an ordered crystal, which stands for the alloy with equal parts"], "caution": "Some of these results are doubtful; see the notes after them.", "electron_barrier_eV": -0.06, "hole_barrier_eV": 0.57, "hse06_band_gap_eV": 0.52, "interface_energy_J_per_m2": 1.0, "interface_energy_with_no_reservoir_J_per_m2": 1.07, "values_are": "means over the cells", "cells_without_a_result": 1, "barrier_standard_error_eV": 0.08, "barrier_standard_error_is": "from the 0.14 eV by which such a contact's cells usually scatter", "chemical_potentials_against_the_elements_eV": {"In": -0.12, "Ga": -0.25, "As": -0.61, "Co": -0.12}, "cells": [{"contact_face": "(100)", "contact_strains_percent": [3.0, -2.1], "area_angstrom2": 98.4, "formula": "As52Co48Ga84In28", "electron_barrier_eV": -0.05, "hole_barrier_eV": 0.57, "interface_energy_J_per_m2": 0.89, "k_mesh": [4, 2, 1], "largest_force_eV_per_angstrom": 0.105, "relaxation_settled": true, "thickest_mixed_layer_angstrom": 0.0, "contact_atoms": 108, "contact_atoms_over_3.6_angstrom_from_the_semiconductors": 84, "structure_from_the_learned_potential": {"lattice_angstrom": [[8.308, 0.0, 0.0], [0.0, 11.84, 0.0], [2.069, -1.991, 41.164]], "species": ["Ga", "Ga", "Ga", "Ga", "Ga", "Ga", "Ga", "Ga", "Ga", "Ga", "Ga", "Ga", "Co", "Co", "Co", "Co", "Co", "Co", "Co", "Co", "Co", "Co", "Co", "Co", "Ga", "Ga", "Ga", "Ga", "Ga", "Ga", "Ga", "Ga", "Ga", "Ga", "Ga", "Ga", "As", "As", "As", "As", "In", "In", "In", "In", "Ga", "Ga", "Ga", "Ga", "As", "As", "As", "As", "As", "As", "As", "As", "In", "In", "In", "In", "Ga", "Ga", "Ga", "Ga", "As", "As", "As", "As", "As", "In", "As", "In", "As", "In", "As", "In", "Ga", "As", "Ga", "As", "Ga", "As", "Ga", "As", "As", "In", "As", "In", "As", "In", "As", "In", "Ga", "As", "Ga", "As", "Ga", "As", "Ga", "As", "As", "In", "As", "In", "As", "In", "As", "In", "Ga", "As", "Ga", "As", "Ga", "As", "Ga", "As", "As", "As", "As", "As", "In", "In", "In", "In", "Ga", "Ga", "Ga", "Ga", "As", "As", "As", "As", "In", "In", "In", "In", "As", "As", "As", "As", "Ga", "Ga", "Ga", "Ga", "Ga", "Ga", "Ga", "Ga", "Ga", "Ga", "Ga", "Ga", "Co", "Co", "Co", "Co", "Co", "Co", "Co", "Co", "Co", "Co", "Co", "Co", "Ga", "Ga", "Ga", "Ga", "Ga", "Ga", "Ga", "Ga", "Ga", "Ga", "Ga", "Ga", "Co", "Co", "Co", "Co", "Co", "Co", "Co", "Co", "Co", "Co", "Co", "Co", "Ga", "Ga", "Ga", "Ga", "Ga", "Ga", "Ga", "Ga", "Ga", "Ga", "Ga", "Ga", "Co", "Co", "Co", "Co", "Co", "Co", "Co", "Co", "Co", "Co", "Co", "Co"], "cartesian_positions_angstrom": [[3.126, 9.595, -18.79], [5.196, 3.676, -18.79], [7.28, 9.595, -18.79], [1.042, 3.676, -18.79], [0.99, 11.576, -18.786], [3.178, 5.656, -18.786], [5.144, 11.576, -18.786], [7.332, 5.656, -18.786], [3.061, 1.712, -18.767], [7.215, 1.712, -18.767], [1.106, 7.632, -18.767], [5.26, 7.632, -18.767], [7.279, 3.694, -17.37], [5.2, 9.615, -17.371], [3.125, 3.694, -17.37], [1.046, 9.615, -17.371], [3.016, 11.592, -17.348], [7.17, 11.592, -17.348], [5.307, 5.672, -17.347], [1.153, 5.672, -17.347], [5.084, 1.677, -17.334], [0.93, 1.677, -17.334], [3.238, 7.598, -17.333], [7.393, 7.598, -17.333], [7.297, 9.615, -15.999], [3.143, 9.615, -15.999], [5.179, 3.693, -16.0], [1.025, 3.693, -16.0], [0.926, 11.554, -15.852], [5.08, 11.554, -15.852], [3.237, 5.635, -15.851], [7.391, 5.635, -15.851], [7.175, 1.682, -15.849], [3.021, 1.682, -15.849], [5.296, 7.606, -15.853], [1.142, 7.606, -15.853], [0.039, 10.581, -13.583], [4.193, 10.581, -13.583], [8.286, 4.661, -13.581], [4.132, 4.661, -13.581], [6.38, 2.838, -13.524], [6.094, 8.752, -13.524], [1.94, 8.752, -13.524], [2.226, 2.838, -13.523], [8.195, 11.832, -11.432], [4.041, 11.832, -11.432], [4.278, 5.909, -11.43], [0.123, 5.909, -11.43], [6.119, 1.352, -11.409], [1.965, 1.352, -11.409], [2.202, 7.27, -11.406], [6.356, 7.27, -11.406], [8.3, 10.478, -9.356], [4.146, 10.478, -9.356], [0.018, 4.557, -9.353], [4.172, 4.557, -9.353], [6.24, 2.969, -9.329], [6.231, 8.89, -9.33], [2.086, 2.969, -9.33], [2.077, 8.89, -9.33], [0.006, 11.841, -7.263], [4.161, 11.841, -7.263], [4.153, 5.921, -7.263], [-0.001, 5.921, -7.263], [6.241, 1.359, -7.272], [6.229, 7.28, -7.273], [2.086, 1.359, -7.273], [2.075, 7.28, -7.272], [0.0, 10.478, -5.193], [6.231, 8.88, -5.193], [0.0, 4.557, -5.193], [6.231, 2.96, -5.193], [4.154, 10.478, -5.193], [2.077, 8.88, -5.193], [4.154, 4.557, -5.193], [2.077, 2.96, -5.193], [0.0, 0.0, -3.116], [6.231, 7.283, -3.116], [0.0, 5.92, -3.116], [6.231, 1.363, -3.116], [4.154, 0.0, -3.116], [2.077, 7.283, -3.116], [4.154, 5.92, -3.116], [2.077, 1.363, -3.116], [0.0, 10.478, -1.038], [6.231, 8.88, -1.038], [0.0, 4.557, -1.038], [6.231, 2.96, -1.038], [4.154, 10.478, -1.038], [2.077, 8.88, -1.038], [4.154, 4.557, -1.038], [2.077, 2.96, -1.038], [0.0, 0.0, 1.038], [6.231, 7.283, 1.038], [0.0, 5.92, 1.038], [6.231, 1.363, 1.038], [4.154, 0.0, 1.038], [2.077, 7.283, 1.038], [4.154, 5.92, 1.038], [2.077, 1.363, 1.038], [0.0, 10.478, 3.116], [6.231, 8.88, 3.116], [0.0, 4.557, 3.116], [6.231, 2.96, 3.116], [4.154, 10.478, 3.116], [2.077, 8.88, 3.116], [4.154, 4.557, 3.116], [2.077, 2.96, 3.116], [0.0, 0.0, 5.193], [6.231, 7.283, 5.193], [0.0, 5.92, 5.193], [6.231, 1.363, 5.193], [4.154, 0.0, 5.193], [2.077, 7.283, 5.193], [4.154, 5.92, 5.193], [2.077, 1.363, 5.193], [4.163, 4.551, 7.278], [0.009, 4.551, 7.278], [4.14, 10.475, 7.281], [8.294, 10.475, 7.281], [6.224, 8.891, 7.252], [2.07, 8.891, 7.252], [2.077, 2.966, 7.255], [6.231, 2.966, 7.255], [4.26, 5.904, 9.355], [0.106, 5.904, 9.355], [4.036, 11.826, 9.361], [8.19, 11.826, 9.361], [2.186, 7.265, 9.324], [6.34, 7.265, 9.324], [1.958, 1.346, 9.332], [6.112, 1.346, 9.332], [1.941, 8.748, 11.441], [6.095, 8.748, 11.441], [2.204, 2.835, 11.443], [6.358, 2.835, 11.443], [4.116, 4.651, 11.5], [8.27, 4.651, 11.5], [4.188, 10.566, 11.505], [0.033, 10.566, 11.505], [7.385, 5.615, 13.769], [3.231, 5.615, 13.769], [5.066, 11.537, 13.772], [0.912, 11.537, 13.772], [1.131, 7.588, 13.762], [5.286, 7.588, 13.762], [7.163, 1.666, 13.763], [3.008, 1.666, 13.763], [5.171, 3.67, 13.924], [1.017, 3.67, 13.924], [7.281, 9.594, 13.924], [3.127, 9.594, 13.924], [7.382, 7.577, 15.254], [5.074, 1.657, 15.257], [3.228, 7.577, 15.254], [0.92, 1.657, 15.257], [1.147, 5.653, 15.264], [5.301, 5.653, 15.264], [7.156, 11.574, 15.268], [3.001, 11.574, 15.268], [5.183, 9.596, 15.292], [1.028, 9.596, 15.292], [7.275, 3.676, 15.294], [3.121, 3.676, 15.294], [1.094, 7.612, 16.686], [5.248, 7.612, 16.686], [7.209, 1.693, 16.688], [3.054, 1.693, 16.688], [7.327, 5.638, 16.705], [0.976, 11.557, 16.707], [3.173, 5.638, 16.705], [5.13, 11.557, 16.707], [1.041, 3.658, 16.709], [7.262, 9.577, 16.709], [5.195, 3.658, 16.709], [3.108, 9.577, 16.709], [5.165, 1.688, 18.133], [1.011, 1.688, 18.133], [7.276, 3.659, 18.135], [5.225, 5.639, 18.13], [3.122, 3.659, 18.135], [1.071, 5.639, 18.13], [7.293, 7.607, 18.133], [5.182, 9.578, 18.135], [3.139, 7.607, 18.133], [1.028, 9.578, 18.135], [7.234, 11.558, 18.131], [3.079, 11.558, 18.131], [5.163, 11.555, 19.543], [1.009, 11.555, 19.543], [7.254, 1.69, 19.54], [5.205, 3.663, 19.542], [3.1, 1.69, 19.54], [1.051, 3.663, 19.542], [7.296, 5.635, 19.543], [5.205, 7.61, 19.54], [3.141, 5.635, 19.543], [1.05, 7.61, 19.54], [7.254, 9.583, 19.542], [3.099, 9.583, 19.542], [5.184, 1.686, 20.948], [1.029, 1.686, 20.948], [7.295, 3.666, 20.953], [5.224, 5.636, 20.948], [3.141, 3.666, 20.953], [1.07, 5.636, 20.948], [7.276, 7.605, 20.948], [5.165, 9.586, 20.953], [3.122, 7.605, 20.948], [1.011, 9.586, 20.953], [7.236, 11.556, 20.949], [3.082, 11.556, 20.949]]}, "structure_relaxed_in_r2scan": {"lattice_angstrom": [[8.308, 0.0, 0.0], [0.0, 11.84, 0.0], [2.073, -1.994, 41.157]], "species": ["Ga", "Ga", "Ga", "Ga", "Ga", "Ga", "Ga", "Ga", "Ga", "Ga", "Ga", "Ga", "Co", "Co", "Co", "Co", "Co", "Co", "Co", "Co", "Co", "Co", "Co", "Co", "Ga", "Ga", "Ga", "Ga", "Ga", "Ga", "Ga", "Ga", "Ga", "Ga", "Ga", "Ga", "As", "As", "As", "As", "In", "In", "In", "In", "Ga", "Ga", "Ga", "Ga", "As", "As", "As", "As", "As", "As", "As", "As", "In", "In", "In", "In", "Ga", "Ga", "Ga", "Ga", "As", "As", "As", "As", "As", "In", "As", "In", "As", "In", "As", "In", "Ga", "As", "Ga", "As", "Ga", "As", "Ga", "As", "As", "In", "As", "In", "As", "In", "As", "In", "Ga", "As", "Ga", "As", "Ga", "As", "Ga", "As", "As", "In", "As", "In", "As", "In", "As", "In", "Ga", "As", "Ga", "As", "Ga", "As", "Ga", "As", "As", "As", "As", "As", "In", "In", "In", "In", "Ga", "Ga", "Ga", "Ga", "As", "As", "As", "As", "In", "In", "In", "In", "As", "As", "As", "As", "Ga", "Ga", "Ga", "Ga", "Ga", "Ga", "Ga", "Ga", "Ga", "Ga", "Ga", "Ga", "Co", "Co", "Co", "Co", "Co", "Co", "Co", "Co", "Co", "Co", "Co", "Co", "Ga", "Ga", "Ga", "Ga", "Ga", "Ga", "Ga", "Ga", "Ga", "Ga", "Ga", "Ga", "Co", "Co", "Co", "Co", "Co", "Co", "Co", "Co", "Co", "Co", "Co", "Co", "Ga", "Ga", "Ga", "Ga", "Ga", "Ga", "Ga", "Ga", "Ga", "Ga", "Ga", "Ga", "Co", "Co", "Co", "Co", "Co", "Co", "Co", "Co", "Co", "Co", "Co", "Co"], "cartesian_positions_angstrom": [[3.126, 9.602, -18.79], [5.193, 3.682, -18.79], [7.28, 9.602, -18.79], [1.039, 3.682, -18.79], [0.953, 11.583, -18.78], [3.212, 5.663, -18.78], [5.107, 11.583, -18.78], [7.366, 5.663, -18.78], [3.02, 1.716, -18.764], [7.174, 1.716, -18.764], [1.145, 7.636, -18.763], [5.299, 7.636, -18.763], [7.283, 3.7, -17.39], [5.191, 9.621, -17.389], [3.129, 3.7, -17.39], [1.037, 9.621, -17.389], [2.943, 11.61, -17.337], [7.098, 11.61, -17.337], [5.376, 5.69, -17.337], [1.222, 5.69, -17.337], [5.015, 1.672, -17.323], [0.86, 1.672, -17.324], [3.304, 7.593, -17.322], [7.458, 7.593, -17.322], [7.276, 9.608, -16.076], [3.121, 9.608, -16.076], [5.198, 3.687, -16.078], [1.044, 3.687, -16.078], [0.879, 11.557, -15.878], [5.033, 11.557, -15.878], [3.286, 5.636, -15.879], [7.44, 5.636, -15.879], [7.118, 1.706, -15.87], [2.964, 1.706, -15.87], [5.356, 7.626, -15.87], [1.202, 7.626, -15.87], [0.008, 10.574, -13.577], [4.162, 10.575, -13.577], [8.31, 4.656, -13.577], [4.156, 4.656, -13.577], [6.414, 2.82, -13.524], [6.056, 8.737, -13.524], [1.902, 8.737, -13.524], [2.26, 2.82, -13.524], [8.196, 11.827, -11.429], [4.042, 11.827, -11.429], [4.274, 5.906, -11.428], [0.12, 5.906, -11.428], [6.123, 1.35, -11.391], [1.969, 1.35, -11.391], [2.192, 7.27, -11.389], [6.347, 7.27, -11.389], [8.298, 10.48, -9.342], [4.144, 10.48, -9.342], [0.015, 4.559, -9.342], [4.169, 4.559, -9.342], [6.239, 2.969, -9.338], [6.229, 8.89, -9.338], [2.085, 2.969, -9.338], [2.075, 8.89, -9.338], [0.006, 11.84, -7.269], [4.16, 11.84, -7.269], [4.152, 5.92, -7.269], [-0.003, 5.92, -7.269], [6.24, 1.362, -7.266], [6.226, 7.282, -7.266], [2.085, 1.362, -7.266], [2.072, 7.282, -7.266], [0.0, 10.478, -5.193], [6.231, 8.88, -5.193], [0.0, 4.557, -5.193], [6.231, 2.96, -5.193], [4.154, 10.478, -5.193], [2.077, 8.88, -5.193], [4.154, 4.557, -5.193], [2.077, 2.96, -5.193], [0.0, 0.0, -3.116], [6.231, 7.283, -3.116], [0.0, 5.92, -3.116], [6.231, 1.363, -3.116], [4.154, 0.0, -3.116], [2.077, 7.283, -3.116], [4.154, 5.92, -3.116], [2.077, 1.363, -3.116], [0.0, 10.478, -1.038], [6.231, 8.88, -1.038], [0.0, 4.557, -1.038], [6.231, 2.96, -1.038], [4.154, 10.478, -1.038], [2.077, 8.88, -1.038], [4.154, 4.557, -1.038], [2.077, 2.96, -1.038], [0.0, 0.0, 1.038], [6.231, 7.283, 1.038], [0.0, 5.92, 1.038], [6.231, 1.363, 1.038], [4.154, 0.0, 1.038], [2.077, 7.283, 1.038], [4.154, 5.92, 1.038], [2.077, 1.363, 1.038], [0.0, 10.478, 3.116], [6.231, 8.88, 3.116], [0.0, 4.557, 3.116], [6.231, 2.96, 3.116], [4.154, 10.478, 3.116], [2.077, 8.88, 3.116], [4.154, 4.557, 3.116], [2.077, 2.96, 3.116], [0.0, 0.0, 5.193], [6.231, 7.283, 5.193], [0.0, 5.92, 5.193], [6.231, 1.363, 5.193], [4.154, 0.0, 5.193], [2.077, 7.283, 5.193], [4.154, 5.92, 5.193], [2.077, 1.363, 5.193], [4.166, 4.558, 7.266], [0.012, 4.558, 7.266], [4.14, 10.48, 7.267], [8.294, 10.479, 7.267], [6.225, 8.888, 7.264], [2.071, 8.888, 7.264], [2.081, 2.967, 7.265], [6.235, 2.967, 7.265], [4.269, 5.902, 9.355], [0.115, 5.902, 9.355], [4.038, 11.822, 9.357], [8.193, 11.822, 9.357], [2.187, 7.266, 9.315], [6.341, 7.266, 9.315], [1.966, 1.346, 9.317], [6.12, 1.346, 9.317], [1.897, 8.728, 11.452], [6.052, 8.728, 11.452], [2.258, 2.811, 11.453], [6.412, 2.811, 11.453], [4.155, 4.644, 11.502], [8.309, 4.644, 11.502], [4.156, 10.563, 11.502], [0.001, 10.563, 11.502], [7.442, 5.617, 13.805], [3.288, 5.617, 13.805], [5.021, 11.538, 13.804], [0.867, 11.538, 13.804], [1.193, 7.608, 13.797], [5.347, 7.608, 13.797], [7.116, 1.689, 13.798], [2.961, 1.689, 13.798], [5.201, 3.666, 14.006], [1.047, 3.666, 14.006], [7.262, 9.587, 14.005], [3.108, 9.587, 14.006], [7.451, 7.571, 15.25], [5.011, 1.65, 15.251], [3.297, 7.571, 15.25], [0.857, 1.65, 15.251], [1.226, 5.67, 15.265], [5.38, 5.67, 15.265], [7.084, 11.591, 15.265], [2.93, 11.591, 15.265], [5.174, 9.602, 15.317], [1.02, 9.602, 15.318], [7.29, 3.681, 15.319], [3.135, 3.681, 15.319], [1.132, 7.617, 16.69], [5.287, 7.617, 16.69], [7.177, 1.696, 16.692], [3.023, 1.696, 16.692], [7.372, 5.642, 16.709], [0.938, 11.562, 16.709], [3.218, 5.642, 16.709], [5.092, 11.562, 16.709], [1.053, 3.662, 16.718], [7.257, 9.582, 16.717], [5.207, 3.662, 16.718], [3.103, 9.582, 16.717], [5.146, 1.687, 18.132], [0.992, 1.687, 18.132], [7.292, 3.664, 18.14], [5.261, 5.646, 18.125], [3.138, 3.664, 18.14], [1.107, 5.646, 18.125], [7.318, 7.607, 18.132], [5.172, 9.583, 18.139], [3.164, 7.607, 18.132], [1.018, 9.583, 18.14], [7.204, 11.565, 18.126], [3.049, 11.565, 18.126], [5.138, 11.558, 19.543], [0.984, 11.558, 19.543], [7.244, 1.692, 19.543], [5.223, 3.666, 19.54], [3.09, 1.692, 19.543], [1.069, 3.666, 19.54], [7.326, 5.638, 19.543], [5.221, 7.612, 19.543], [3.172, 5.638, 19.543], [1.066, 7.612, 19.543], [7.242, 9.585, 19.54], [3.088, 9.585, 19.54], [5.178, 1.691, 20.95], [1.024, 1.691, 20.95], [7.322, 3.672, 20.956], [5.26, 5.633, 20.95], [3.167, 3.672, 20.956], [1.106, 5.633, 20.95], [7.286, 7.611, 20.95], [5.143, 9.592, 20.956], [3.132, 7.611, 20.95], [0.989, 9.592, 20.956], [7.205, 11.553, 20.95], [3.05, 11.553, 20.95]]}}, {"contact_face": "(110)", "contact_strains_percent": [-2.1, -2.9], "area_angstrom2": 98.4, "formula": "As52Co62Ga91In24", "electron_barrier_eV": -0.02, "hole_barrier_eV": 0.54, "interface_energy_J_per_m2": 1.04, "k_mesh": [4, 2, 1], "largest_force_eV_per_angstrom": 0.09, "relaxation_settled": true, "thickest_mixed_layer_angstrom": 0.0, "contact_atoms": 125, "contact_atoms_over_3.6_angstrom_from_the_semiconductors": 90, "structure_from_the_learned_potential": {"lattice_angstrom": [[8.308, 0.0, 0.0], [0.0, 11.84, 0.0], [3.756, 0.914, 41.301]], "species": ["Ga", "Ga", "Ga", "Ga", "Ga", "Ga", "Ga", "Ga", "Co", "Co", "Co", "Ga", "Co", "Co", "Co", "Co", "Co", "Co", "Co", "Co", "Co", "Co", "Ga", "Ga", "Ga", "Co", "Co", "Ga", "Ga", "Ga", "Ga", "Ga", "Co", "Ga", "Co", "Ga", "As", "Ga", "As", "As", "Ga", "As", "Ga", "In", "As", "As", "As", "In", "In", "As", "In", "Ga", "Ga", "Ga", "Ga", "As", "As", "As", "As", "As", "In", "As", "In", "As", "In", "As", "In", "Ga", "As", "Ga", "As", "Ga", "As", "Ga", "As", "As", "In", "As", "In", "As", "In", "As", "In", "Ga", "As", "Ga", "As", "Ga", "As", "Ga", "As", "As", "In", "As", "In", "As", "In", "As", "In", "Ga", "As", "Ga", "As", "Ga", "As", "Ga", "As", "As", "As", "As", "As", "In", "In", "In", "In", "Ga", "Ga", "Ga", "Ga", "As", "As", "As", "As", "As", "As", "As", "In", "As", "In", "In", "In", "Ga", "As", "Ga", "Ga", "As", "As", "As", "Ga", "Ga", "Ga", "Ga", "Ga", "Ga", "Co", "Ga", "Ga", "Co", "Co", "Ga", "Co", "Co", "Co", "Co", "Ga", "Co", "Co", "Co", "Co", "Co", "Co", "Co", "Co", "Co", "Co", "Co", "Ga", "Ga", "Ga", "Ga", "Ga", "Ga", "Ga", "Ga", "Ga", "Co", "Co", "Co", "Co", "Co", "Co", "Co", "Co", "Co", "Ga", "Ga", "Ga", "Ga", "Ga", "Ga", "Ga", "Ga", "Ga", "Co", "Co", "Co", "Co", "Co", "Co", "Co", "Co", "Co", "Ga", "Ga", "Ga", "Ga", "Ga", "Ga", "Ga", "Ga", "Ga", "Co", "Co", "Co", "Co", "Co", "Co", "Co", "Co", "Co", "Ga", "Ga", "Ga", "Ga", "Ga", "Ga", "Ga", "Ga", "Ga"], "cartesian_positions_angstrom": [[7.73, 9.745, -15.563], [6.786, 0.541, -15.558], [4.933, 5.813, -15.525], [5.831, 3.179, -15.528], [0.336, 7.07, -15.447], [4.033, 8.438, -15.448], [3.1, 11.042, -15.443], [2.164, 1.867, -15.438], [0.819, 11.722, -15.563], [7.232, 5.138, -15.556], [5.416, 10.387, -15.559], [1.208, 4.511, -15.376], [4.452, 1.192, -15.542], [8.159, 2.546, -15.539], [2.644, 6.457, -15.512], [3.509, 3.838, -15.508], [1.728, 9.077, -15.515], [6.33, 7.77, -15.519], [7.324, 11.055, -13.603], [5.432, 4.567, -13.548], [8.172, 8.468, -13.574], [6.296, 1.845, -13.568], [0.281, 1.192, -13.547], [5.009, 11.672, -13.524], [3.01, 5.104, -13.444], [4.408, 7.087, -13.426], [2.709, 0.554, -13.402], [2.107, 7.724, -13.42], [6.852, 6.468, -13.416], [7.656, 3.785, -13.372], [4.063, 2.582, -13.342], [1.295, 10.391, -13.324], [3.621, 9.692, -13.301], [5.952, 9.122, -13.312], [1.699, 3.11, -13.207], [0.923, 4.934, -11.672], [0.334, 7.32, -11.586], [4.8, 5.55, -11.537], [4.172, 8.25, -11.411], [1.694, 1.459, -11.4], [7.86, 11.622, -11.298], [5.925, 1.299, -11.314], [3.767, 11.706, -11.242], [1.985, 8.642, -9.593], [0.158, 4.451, -9.347], [4.305, 4.626, -9.323], [8.243, 10.335, -9.294], [6.002, 8.958, -9.438], [6.338, 2.955, -9.32], [3.882, 10.529, -9.132], [2.266, 2.945, -9.233], [0.03, 5.909, -7.301], [8.274, 11.787, -7.271], [4.185, 5.969, -7.234], [4.133, 11.902, -7.165], [6.247, 7.308, -7.358], [2.084, 7.275, -7.328], [6.235, 1.353, -7.26], [2.054, 1.333, -7.218], [0.0, 10.478, -5.193], [6.231, 8.88, -5.193], [0.0, 4.557, -5.193], [6.231, 2.96, -5.193], [4.154, 10.478, -5.193], [2.077, 8.88, -5.193], [4.154, 4.557, -5.193], [2.077, 2.96, -5.193], [0.0, 0.0, -3.116], [6.231, 7.283, -3.116], [0.0, 5.92, -3.116], [6.231, 1.363, -3.116], [4.154, 0.0, -3.116], [2.077, 7.283, -3.116], [4.154, 5.92, -3.116], [2.077, 1.363, -3.116], [0.0, 10.478, -1.038], [6.231, 8.88, -1.038], [0.0, 4.557, -1.038], [6.231, 2.96, -1.038], [4.154, 10.478, -1.038], [2.077, 8.88, -1.038], [4.154, 4.557, -1.038], [2.077, 2.96, -1.038], [0.0, 0.0, 1.038], [6.231, 7.283, 1.038], [0.0, 5.92, 1.038], [6.231, 1.363, 1.038], [4.154, 0.0, 1.038], [2.077, 7.283, 1.038], [4.154, 5.92, 1.038], [2.077, 1.363, 1.038], [0.0, 10.478, 3.116], [6.231, 8.88, 3.116], [0.0, 4.557, 3.116], [6.231, 2.96, 3.116], [4.154, 10.478, 3.116], [2.077, 8.88, 3.116], [4.154, 4.557, 3.116], [2.077, 2.96, 3.116], [0.0, 0.0, 5.193], [6.231, 7.283, 5.193], [0.0, 5.92, 5.193], [6.231, 1.363, 5.193], [4.154, 0.0, 5.193], [2.077, 7.283, 5.193], [4.154, 5.92, 5.193], [2.077, 1.363, 5.193], [4.162, 10.414, 7.22], [0.009, 10.456, 7.244], [8.292, 4.559, 7.262], [4.141, 4.575, 7.281], [6.208, 2.974, 7.253], [2.068, 2.976, 7.262], [2.07, 8.841, 7.316], [6.252, 8.838, 7.321], [4.124, 11.776, 9.243], [8.284, 11.86, 9.264], [0.012, 5.905, 9.33], [4.161, 5.965, 9.336], [6.189, 1.32, 9.281], [2.099, 1.331, 9.308], [2.063, 7.269, 9.45], [6.241, 7.277, 9.469], [8.239, 10.44, 11.241], [3.997, 10.4, 11.28], [0.12, 4.344, 11.276], [6.267, 2.878, 11.361], [4.266, 4.572, 11.411], [2.264, 2.85, 11.427], [6.151, 8.802, 11.655], [1.94, 8.716, 11.681], [3.814, 11.762, 13.26], [8.195, 7.774, 13.318], [7.802, 11.475, 13.385], [0.426, 5.415, 13.391], [5.947, 1.261, 13.389], [4.11, 7.989, 13.572], [1.698, 1.354, 13.591], [4.87, 5.318, 13.647], [1.35, 10.003, 15.435], [7.754, 3.433, 15.45], [5.994, 8.739, 15.456], [3.075, 4.693, 15.495], [4.105, 2.173, 15.518], [2.776, 11.987, 15.49], [2.189, 7.332, 15.531], [6.861, 6.076, 15.563], [3.644, 9.266, 15.54], [4.522, 6.733, 15.563], [5.063, 11.28, 15.574], [1.785, 2.673, 15.616], [8.247, 8.039, 15.614], [5.425, 4.17, 15.646], [0.839, 5.349, 15.652], [0.343, 0.79, 15.693], [7.367, 10.68, 15.661], [6.372, 1.526, 15.676], [6.376, 7.379, 17.65], [1.772, 8.692, 17.648], [2.684, 6.044, 17.654], [4.533, 0.79, 17.66], [3.593, 3.43, 17.674], [7.302, 4.745, 17.678], [5.47, 9.993, 17.671], [0.867, 11.308, 17.689], [8.208, 2.116, 17.702], [3.16, 10.656, 17.569], [4.074, 8.029, 17.605], [2.236, 1.436, 17.624], [1.293, 4.06, 17.637], [4.986, 5.411, 17.641], [0.379, 6.715, 17.642], [7.781, 9.345, 17.642], [5.906, 2.793, 17.652], [6.839, 11.974, 17.662], [5.448, 4.086, 19.7], [1.758, 2.764, 19.691], [6.375, 1.45, 19.704], [4.531, 6.715, 19.685], [0.838, 5.399, 19.691], [3.617, 9.342, 19.668], [8.228, 8.026, 19.69], [2.693, 11.969, 19.675], [7.306, 10.654, 19.702], [7.756, 3.43, 19.695], [4.069, 2.108, 19.678], [0.38, 0.79, 19.688], [6.837, 6.059, 19.679], [3.143, 4.742, 19.682], [5.921, 8.682, 19.68], [2.229, 7.372, 19.665], [4.996, 11.314, 19.676], [1.312, 9.995, 19.679], [3.608, 3.426, 21.718], [8.221, 2.107, 21.722], [4.536, 0.791, 21.714], [2.688, 6.058, 21.711], [7.293, 4.741, 21.722], [1.771, 8.682, 21.706], [6.379, 7.37, 21.722], [0.845, 11.313, 21.716], [5.463, 9.997, 21.719], [5.914, 2.769, 21.735], [2.227, 1.449, 21.706], [6.844, 11.972, 21.731], [4.992, 5.4, 21.734], [1.297, 4.083, 21.712], [4.077, 8.025, 21.716], [0.378, 6.715, 21.715], [3.156, 10.654, 21.703], [7.769, 9.343, 21.724], [1.758, 2.769, 23.728], [6.384, 1.448, 23.76], [2.696, 11.974, 23.716], [0.824, 5.395, 23.724], [5.451, 4.086, 23.78], [8.237, 8.033, 23.739], [4.537, 6.715, 23.774], [7.314, 10.654, 23.768], [3.623, 9.335, 23.732], [4.078, 2.115, 23.753], [0.378, 0.79, 23.753], [5.011, 11.31, 23.753], [3.145, 4.748, 23.747], [7.751, 3.427, 23.762], [2.23, 7.371, 23.753], [6.833, 6.059, 23.766], [1.315, 9.991, 23.748], [5.929, 8.684, 23.769]]}, "structure_relaxed_in_r2scan": {"lattice_angstrom": [[8.308, 0.0, 0.0], [0.0, 11.84, 0.0], [3.757, 0.898, 41.369]], "species": ["Ga", "Ga", "Ga", "Ga", "Ga", "Ga", "Ga", "Ga", "Co", "Co", "Co", "Ga", "Co", "Co", "Co", "Co", "Co", "Co", "Co", "Co", "Co", "Co", "Ga", "Ga", "Ga", "Co", "Co", "Ga", "Ga", "Ga", "Ga", "Ga", "Co", "Ga", "Co", "Ga", "As", "Ga", "As", "As", "Ga", "As", "Ga", "In", "As", "As", "As", "In", "In", "As", "In", "Ga", "Ga", "Ga", "Ga", "As", "As", "As", "As", "As", "In", "As", "In", "As", "In", "As", "In", "Ga", "As", "Ga", "As", "Ga", "As", "Ga", "As", "As", "In", "As", "In", "As", "In", "As", "In", "Ga", "As", "Ga", "As", "Ga", "As", "Ga", "As", "As", "In", "As", "In", "As", "In", "As", "In", "Ga", "As", "Ga", "As", "Ga", "As", "Ga", "As", "As", "As", "As", "As", "In", "In", "In", "In", "Ga", "Ga", "Ga", "Ga", "As", "As", "As", "As", "As", "As", "As", "In", "As", "In", "In", "In", "Ga", "As", "Ga", "Ga", "As", "As", "As", "Ga", "Ga", "Ga", "Ga", "Ga", "Ga", "Co", "Ga", "Ga", "Co", "Co", "Ga", "Co", "Co", "Co", "Co", "Ga", "Co", "Co", "Co", "Co", "Co", "Co", "Co", "Co", "Co", "Co", "Co", "Ga", "Ga", "Ga", "Ga", "Ga", "Ga", "Ga", "Ga", "Ga", "Co", "Co", "Co", "Co", "Co", "Co", "Co", "Co", "Co", "Ga", "Ga", "Ga", "Ga", "Ga", "Ga", "Ga", "Ga", "Ga", "Co", "Co", "Co", "Co", "Co", "Co", "Co", "Co", "Co", "Ga", "Ga", "Ga", "Ga", "Ga", "Ga", "Ga", "Ga", "Ga", "Co", "Co", "Co", "Co", "Co", "Co", "Co", "Co", "Co", "Ga", "Ga", "Ga", "Ga", "Ga", "Ga", "Ga", "Ga", "Ga"], "cartesian_positions_angstrom": [[7.736, 9.746, -15.563], [6.787, 0.551, -15.563], [4.926, 5.829, -15.537], [5.83, 3.189, -15.538], [0.33, 7.093, -15.465], [4.028, 8.454, -15.452], [3.101, 11.054, -15.451], [2.163, 1.882, -15.452], [0.818, 11.733, -15.559], [7.22, 5.158, -15.58], [5.42, 10.395, -15.561], [1.198, 4.527, -15.382], [4.451, 1.209, -15.55], [8.158, 2.556, -15.542], [2.637, 6.474, -15.533], [3.504, 3.856, -15.515], [1.725, 9.09, -15.516], [6.325, 7.788, -15.508], [7.319, 11.048, -13.602], [5.401, 4.577, -13.574], [8.18, 8.481, -13.524], [6.29, 1.846, -13.559], [0.276, 1.204, -13.552], [5.001, 11.686, -13.546], [2.986, 5.13, -13.451], [4.422, 7.096, -13.43], [2.707, 0.573, -13.41], [2.122, 7.735, -13.435], [6.846, 6.46, -13.44], [7.629, 3.811, -13.398], [4.049, 2.596, -13.377], [1.295, 10.42, -13.355], [3.609, 9.706, -13.286], [5.931, 9.131, -13.336], [1.667, 3.141, -13.209], [0.92, 4.911, -11.675], [0.321, 7.284, -11.589], [4.781, 5.557, -11.559], [4.171, 8.263, -11.416], [1.7, 1.472, -11.396], [7.891, 11.626, -11.279], [5.935, 1.248, -11.295], [3.748, 11.672, -11.257], [2.006, 8.605, -9.604], [0.153, 4.444, -9.322], [4.29, 4.628, -9.335], [8.253, 10.301, -9.285], [5.977, 8.975, -9.443], [6.321, 2.953, -9.34], [3.853, 10.53, -9.109], [2.266, 2.929, -9.234], [0.027, 5.911, -7.3], [8.274, 11.78, -7.284], [4.189, 5.969, -7.234], [4.134, 11.912, -7.162], [6.246, 7.318, -7.357], [2.087, 7.273, -7.318], [6.237, 1.357, -7.261], [2.048, 1.33, -7.207], [0.0, 10.478, -5.193], [6.231, 8.88, -5.193], [0.0, 4.557, -5.193], [6.231, 2.96, -5.193], [4.154, 10.478, -5.193], [2.077, 8.88, -5.193], [4.154, 4.557, -5.193], [2.077, 2.96, -5.193], [0.0, 0.0, -3.116], [6.231, 7.283, -3.116], [0.0, 5.92, -3.116], [6.231, 1.363, -3.116], [4.154, 0.0, -3.116], [2.077, 7.283, -3.116], [4.154, 5.92, -3.116], [2.077, 1.363, -3.116], [0.0, 10.478, -1.038], [6.231, 8.88, -1.038], [0.0, 4.557, -1.038], [6.231, 2.96, -1.038], [4.154, 10.478, -1.038], [2.077, 8.88, -1.038], [4.154, 4.557, -1.038], [2.077, 2.96, -1.038], [0.0, 0.0, 1.038], [6.231, 7.283, 1.038], [0.0, 5.92, 1.038], [6.231, 1.363, 1.038], [4.154, 0.0, 1.038], [2.077, 7.283, 1.038], [4.154, 5.92, 1.038], [2.077, 1.363, 1.038], [0.0, 10.478, 3.116], [6.231, 8.88, 3.116], [0.0, 4.557, 3.116], [6.231, 2.96, 3.116], [4.154, 10.478, 3.116], [2.077, 8.88, 3.116], [4.154, 4.557, 3.116], [2.077, 2.96, 3.116], [0.0, 0.0, 5.193], [6.231, 7.283, 5.193], [0.0, 5.92, 5.193], [6.231, 1.363, 5.193], [4.154, 0.0, 5.193], [2.077, 7.283, 5.193], [4.154, 5.92, 5.193], [2.077, 1.363, 5.193], [4.163, 10.405, 7.207], [0.007, 10.455, 7.24], [8.293, 4.554, 7.25], [4.146, 4.573, 7.268], [6.212, 2.973, 7.251], [2.072, 2.981, 7.258], [2.068, 8.839, 7.318], [6.255, 8.83, 7.327], [4.128, 11.777, 9.231], [8.289, 11.864, 9.269], [0.014, 5.887, 9.331], [4.164, 5.958, 9.322], [6.19, 1.318, 9.269], [2.104, 1.33, 9.288], [2.062, 7.258, 9.436], [6.246, 7.269, 9.465], [8.239, 10.428, 11.239], [3.993, 10.381, 11.244], [0.115, 4.31, 11.255], [6.24, 2.883, 11.344], [4.248, 4.578, 11.404], [2.267, 2.828, 11.418], [6.15, 8.8, 11.658], [1.932, 8.699, 11.669], [3.806, 11.75, 13.238], [8.173, 7.728, 13.305], [7.813, 11.513, 13.384], [0.405, 5.377, 13.395], [5.943, 1.252, 13.339], [4.086, 7.992, 13.568], [1.707, 1.34, 13.563], [4.871, 5.344, 13.635], [1.338, 10.007, 15.453], [7.759, 3.433, 15.453], [6.003, 8.748, 15.45], [3.077, 4.692, 15.506], [4.113, 2.17, 15.526], [2.772, 11.979, 15.475], [2.184, 7.338, 15.506], [6.868, 6.079, 15.559], [3.656, 9.284, 15.506], [4.513, 6.737, 15.532], [5.072, 11.296, 15.572], [1.784, 2.682, 15.575], [8.253, 8.028, 15.609], [5.43, 4.183, 15.626], [0.84, 5.356, 15.656], [0.352, 0.788, 15.693], [7.367, 10.684, 15.657], [6.379, 1.529, 15.651], [6.377, 7.387, 17.633], [1.775, 8.697, 17.632], [2.699, 6.052, 17.628], [4.538, 0.8, 17.642], [3.612, 3.435, 17.66], [7.317, 4.744, 17.661], [5.476, 10.0, 17.654], [0.873, 11.309, 17.675], [8.217, 2.121, 17.681], [3.168, 10.659, 17.558], [4.079, 8.041, 17.586], [2.245, 1.442, 17.606], [1.305, 4.056, 17.619], [4.998, 5.419, 17.624], [0.386, 6.721, 17.632], [7.785, 9.345, 17.628], [5.917, 2.795, 17.638], [6.844, 11.983, 17.647], [5.458, 4.097, 19.698], [1.764, 2.777, 19.678], [6.384, 1.455, 19.7], [4.541, 6.714, 19.673], [0.843, 5.409, 19.681], [3.621, 9.337, 19.662], [8.237, 8.024, 19.695], [2.7, 11.97, 19.664], [7.315, 10.653, 19.692], [7.764, 3.431, 19.702], [4.077, 2.108, 19.683], [0.389, 0.794, 19.691], [6.843, 6.062, 19.683], [3.151, 4.743, 19.678], [5.926, 8.684, 19.682], [2.237, 7.376, 19.665], [5.002, 11.318, 19.677], [1.318, 9.998, 19.686], [3.618, 3.42, 21.734], [8.228, 2.104, 21.746], [4.542, 0.789, 21.738], [2.688, 6.056, 21.713], [7.3, 4.74, 21.75], [1.77, 8.687, 21.732], [6.374, 7.376, 21.74], [0.847, 11.317, 21.737], [5.465, 10.001, 21.736], [5.921, 2.767, 21.758], [2.232, 1.449, 21.725], [6.848, 11.972, 21.752], [4.995, 5.401, 21.751], [1.302, 4.081, 21.73], [4.076, 8.026, 21.732], [0.378, 6.714, 21.737], [3.157, 10.656, 21.727], [7.77, 9.346, 21.747], [1.76, 2.774, 23.774], [6.384, 1.448, 23.814], [2.699, 11.976, 23.77], [0.822, 5.396, 23.77], [5.444, 4.099, 23.835], [8.238, 8.02, 23.792], [4.539, 6.709, 23.815], [7.32, 10.647, 23.821], [3.625, 9.33, 23.78], [4.08, 2.114, 23.795], [0.38, 0.788, 23.794], [5.014, 11.308, 23.794], [3.141, 4.747, 23.784], [7.752, 3.424, 23.802], [2.231, 7.371, 23.79], [6.833, 6.058, 23.804], [1.318, 9.989, 23.79], [5.928, 8.685, 23.808]]}}, {"contact_face": "(210)", "contact_strains_percent": [3.8, -2.3], "area_angstrom2": 73.8, "formula": "As39Co36Ga59In21", "electron_barrier_eV": -0.1, "hole_barrier_eV": 0.62, "interface_energy_J_per_m2": 1.08, "k_mesh": [4, 2, 1], "largest_force_eV_per_angstrom": 0.02, "relaxation_settled": true, "thickest_mixed_layer_angstrom": 0.0, "contact_atoms": 76, "contact_atoms_over_3.6_angstrom_from_the_semiconductors": 52, "structure_from_the_learned_potential": {"lattice_angstrom": [[0.0, 5.92, 0.0], [-12.462, 0.0, 0.0], [3.284, -2.575, 39.991]], "species": ["Co", "Co", "Co", "Co", "Ga", "Ga", "Ga", "Ga", "Co", "Co", "Co", "Co", "Ga", "Ga", "Ga", "Ga", "Co", "Co", "Co", "Co", "Ga", "Ga", "Ga", "Ga", "Ga", "In", "As", "In", "As", "In", "As", "As", "Ga", "Ga", "As", "Ga", "As", "As", "As", "As", "In", "In", "In", "Ga", "Ga", "Ga", "As", "As", "As", "As", "In", "As", "In", "As", "In", "Ga", "As", "Ga", "As", "Ga", "As", "As", "In", "As", "In", "As", "In", "Ga", "As", "Ga", "As", "Ga", "As", "As", "In", "As", "In", "As", "In", "Ga", "As", "Ga", "As", "Ga", "As", "As", "As", "As", "In", "In", "In", "Ga", "Ga", "Ga", "As", "As", "As", "As", "As", "In", "In", "In", "As", "Ga", "Ga", "Ga", "Ga", "Co", "Co", "Co", "Co", "Ga", "Ga", "Ga", "Ga", "Co", "Co", "Co", "Co", "Ga", "Ga", "Ga", "Ga", "Co", "Co", "Co", "Co", "Ga", "Ga", "Ga", "Ga", "Co", "Co", "Co", "Co", "Ga", "Ga", "Ga", "Ga", "Co", "Co", "Co", "Co", "Ga", "Ga", "Ga", "Ga", "Co", "Co", "Co", "Co", "Ga", "Ga", "Ga", "Ga"], "cartesian_positions_angstrom": [[-1.462, 3.217, -18.745], [-1.457, 0.282, -18.736], [-7.695, 0.268, -18.625], [-7.692, 3.209, -18.621], [-3.352, 1.743, -18.092], [-3.338, 4.718, -18.089], [-9.554, 4.686, -17.999], [-9.537, 1.743, -17.966], [-11.456, 0.26, -17.477], [-5.227, 3.257, -17.432], [-11.455, 3.246, -17.425], [-5.242, 0.264, -17.416], [-0.856, 4.706, -16.845], [-0.812, 1.763, -16.761], [-7.05, 4.669, -16.687], [-7.146, 1.734, -16.581], [-2.713, 3.214, -16.284], [-2.685, 0.288, -16.243], [-8.924, 5.999, -16.07], [-9.063, 3.289, -16.019], [-10.792, 1.64, -15.637], [-4.66, 1.751, -15.584], [-4.556, 4.798, -15.524], [-10.996, 4.858, -15.478], [-2.037, 4.659, -14.408], [-2.206, 1.78, -14.135], [-8.178, 4.723, -13.948], [-6.248, 2.72, -13.614], [-12.291, 4.483, -13.361], [-10.091, 2.877, -13.402], [-4.144, 4.381, -13.111], [-2.063, 1.362, -11.541], [-8.31, 5.809, -11.463], [-12.433, 5.936, -11.407], [-6.322, 1.338, -11.394], [-4.201, 5.986, -11.32], [-10.312, 1.31, -11.367], [-8.305, 4.531, -9.348], [-12.429, 4.572, -9.343], [-4.167, 4.578, -9.301], [-2.07, 3.023, -9.449], [-6.232, 2.96, -9.324], [-10.37, 2.953, -9.305], [-8.303, 5.925, -7.265], [-0.022, 5.926, -7.257], [-4.133, 5.932, -7.24], [-2.074, 1.405, -7.337], [-6.221, 1.355, -7.262], [-10.392, 1.345, -7.254], [-8.308, 4.557, -5.193], [-10.385, 2.96, -5.193], [-4.154, 4.557, -5.193], [-6.231, 2.96, -5.193], [-12.462, 4.557, -5.193], [-2.077, 2.96, -5.193], [-8.308, 0.0, -3.116], [-10.385, 1.363, -3.116], [-4.154, 0.0, -3.116], [-6.231, 1.363, -3.116], [-12.462, 0.0, -3.116], [-2.077, 1.363, -3.116], [-8.308, 4.557, -1.038], [-10.385, 2.96, -1.038], [-4.154, 4.557, -1.038], [-6.231, 2.96, -1.038], [-12.462, 4.557, -1.038], [-2.077, 2.96, -1.038], [-8.308, 0.0, 1.038], [-10.385, 1.363, 1.038], [-4.154, 0.0, 1.038], [-6.231, 1.363, 1.038], [-12.462, 0.0, 1.038], [-2.077, 1.363, 1.038], [-8.308, 4.557, 3.116], [-10.385, 2.96, 3.116], [-4.154, 4.557, 3.116], [-6.231, 2.96, 3.116], [-12.462, 4.557, 3.116], [-2.077, 2.96, 3.116], [-8.308, 0.0, 5.193], [-10.385, 1.363, 5.193], [-4.154, 0.0, 5.193], [-6.231, 1.363, 5.193], [-12.462, 0.0, 5.193], [-2.077, 1.363, 5.193], [-8.328, 4.464, 7.217], [-4.169, 4.629, 7.272], [-12.426, 4.531, 7.292], [-2.096, 3.051, 7.214], [-6.192, 2.969, 7.27], [-10.406, 2.857, 7.33], [-8.213, 5.793, 9.234], [-0.148, 5.845, 9.367], [-4.148, 5.981, 9.365], [-2.074, 1.46, 9.309], [-10.397, 1.143, 9.374], [-6.257, 1.421, 9.382], [-10.039, 2.816, 11.078], [-3.634, 4.45, 11.212], [-7.429, 2.187, 11.683], [-7.623, 5.09, 11.738], [-1.582, 2.193, 11.747], [-1.147, 5.056, 11.767], [-11.215, 2.058, 13.069], [-4.947, 5.152, 13.136], [-11.151, 5.042, 13.199], [-4.976, 2.19, 13.294], [-0.663, 0.563, 13.645], [-0.649, 3.658, 13.7], [-6.834, 0.668, 13.811], [-6.83, 3.649, 13.825], [-8.741, 5.097, 14.376], [-8.732, 2.127, 14.382], [-2.535, 2.134, 14.386], [-2.544, 5.09, 14.404], [-10.618, 0.674, 15.03], [-10.612, 3.568, 15.034], [-4.37, 0.644, 15.095], [-4.376, 3.644, 15.125], [-0.047, 2.126, 15.61], [-0.035, 5.086, 15.638], [-6.26, 5.104, 15.704], [-6.265, 2.142, 15.714], [-1.893, 0.662, 16.284], [-1.894, 3.601, 16.294], [-8.136, 3.62, 16.317], [-8.135, 0.647, 16.317], [-10.01, 5.088, 16.901], [-3.766, 5.1, 16.967], [-10.005, 2.131, 16.92], [-3.77, 2.135, 16.956], [-5.644, 3.615, 17.606], [-11.882, 3.608, 17.54], [-5.64, 0.657, 17.597], [-11.881, 0.652, 17.528], [-7.51, 5.092, 18.195], [-1.289, 5.093, 18.163], [-7.511, 2.135, 18.195], [-1.287, 2.131, 18.164], [-3.155, 3.614, 18.83], [-9.385, 3.616, 18.792], [-3.155, 0.652, 18.827], [-9.384, 0.648, 18.784], [-5.022, 5.09, 19.48], [-11.264, 5.092, 19.399], [-5.021, 2.133, 19.482], [-11.261, 2.134, 19.407], [-0.678, 3.614, 20.029], [-6.893, 3.614, 20.084], [-0.672, 0.653, 20.022], [-6.882, 0.648, 20.075], [-2.547, 5.095, 20.721], [-8.763, 5.106, 20.676], [-2.548, 2.134, 20.696], [-8.768, 2.122, 20.659]]}, "structure_relaxed_in_r2scan": {"lattice_angstrom": [[0.0, 5.92, 0.0], [-12.462, 0.0, 0.0], [3.276, -2.593, 40.031]], "species": ["Co", "Co", "Co", "Co", "Ga", "Ga", "Ga", "Ga", "Co", "Co", "Co", "Co", "Ga", "Ga", "Ga", "Ga", "Co", "Co", "Co", "Co", "Ga", "Ga", "Ga", "Ga", "Ga", "In", "As", "In", "As", "In", "As", "As", "Ga", "Ga", "As", "Ga", "As", "As", "As", "As", "In", "In", "In", "Ga", "Ga", "Ga", "As", "As", "As", "As", "In", "As", "In", "As", "In", "Ga", "As", "Ga", "As", "Ga", "As", "As", "In", "As", "In", "As", "In", "Ga", "As", "Ga", "As", "Ga", "As", "As", "In", "As", "In", "As", "In", "Ga", "As", "Ga", "As", "Ga", "As", "As", "As", "As", "In", "In", "In", "Ga", "Ga", "Ga", "As", "As", "As", "As", "As", "In", "In", "In", "As", "Ga", "Ga", "Ga", "Ga", "Co", "Co", "Co", "Co", "Ga", "Ga", "Ga", "Ga", "Co", "Co", "Co", "Co", "Ga", "Ga", "Ga", "Ga", "Co", "Co", "Co", "Co", "Ga", "Ga", "Ga", "Ga", "Co", "Co", "Co", "Co", "Ga", "Ga", "Ga", "Ga", "Co", "Co", "Co", "Co", "Ga", "Ga", "Ga", "Ga", "Co", "Co", "Co", "Co", "Ga", "Ga", "Ga", "Ga"], "cartesian_positions_angstrom": [[-1.47, 3.234, -18.752], [-1.46, 0.303, -18.737], [-7.706, 0.285, -18.608], [-7.702, 3.235, -18.612], [-3.351, 1.761, -18.083], [-3.338, 4.739, -18.078], [-9.572, 4.704, -17.974], [-9.558, 1.767, -17.964], [-11.465, 0.278, -17.473], [-5.229, 3.269, -17.434], [-11.472, 3.271, -17.4], [-5.245, 0.274, -17.436], [-0.872, 4.73, -16.851], [-0.819, 1.775, -16.773], [-7.046, 4.693, -16.694], [-7.146, 1.749, -16.584], [-2.714, 3.231, -16.281], [-2.698, 0.329, -16.214], [-8.923, 6.008, -15.994], [-9.032, 3.298, -15.976], [-10.79, 1.659, -15.65], [-4.658, 1.744, -15.59], [-4.544, 4.785, -15.554], [-11.01, 4.86, -15.493], [-2.044, 4.718, -14.432], [-2.257, 1.85, -14.104], [-8.154, 4.726, -13.874], [-6.264, 2.704, -13.651], [-12.306, 4.437, -13.362], [-10.072, 2.863, -13.394], [-4.116, 4.336, -13.108], [-2.061, 1.333, -11.525], [-8.296, 5.806, -11.455], [-12.424, 5.916, -11.422], [-6.313, 1.342, -11.403], [-4.203, 5.965, -11.322], [-10.312, 1.296, -11.359], [-8.306, 4.524, -9.335], [-12.435, 4.567, -9.339], [-4.17, 4.565, -9.29], [-2.07, 3.01, -9.462], [-6.238, 2.948, -9.334], [-10.374, 2.946, -9.31], [-8.303, 5.924, -7.269], [-0.021, 5.921, -7.264], [-4.131, 5.928, -7.243], [-2.073, 1.402, -7.335], [-6.22, 1.352, -7.26], [-10.392, 1.342, -7.251], [-8.308, 4.557, -5.193], [-10.385, 2.96, -5.193], [-4.154, 4.557, -5.193], [-6.231, 2.96, -5.193], [-12.462, 4.557, -5.193], [-2.077, 2.96, -5.193], [-8.308, 0.0, -3.116], [-10.385, 1.363, -3.116], [-4.154, 0.0, -3.116], [-6.231, 1.363, -3.116], [-12.462, 0.0, -3.116], [-2.077, 1.363, -3.116], [-8.308, 4.557, -1.038], [-10.385, 2.96, -1.038], [-4.154, 4.557, -1.038], [-6.231, 2.96, -1.038], [-12.462, 4.557, -1.038], [-2.077, 2.96, -1.038], [-8.308, 0.0, 1.038], [-10.385, 1.363, 1.038], [-4.154, 0.0, 1.038], [-6.231, 1.363, 1.038], [-12.462, 0.0, 1.038], [-2.077, 1.363, 1.038], [-8.308, 4.557, 3.116], [-10.385, 2.96, 3.116], [-4.154, 4.557, 3.116], [-6.231, 2.96, 3.116], [-12.462, 4.557, 3.116], [-2.077, 2.96, 3.116], [-8.308, 0.0, 5.193], [-10.385, 1.363, 5.193], [-4.154, 0.0, 5.193], [-6.231, 1.363, 5.193], [-12.462, 0.0, 5.193], [-2.077, 1.363, 5.193], [-8.335, 4.46, 7.203], [-4.167, 4.64, 7.265], [-12.42, 4.532, 7.281], [-2.093, 3.061, 7.205], [-6.193, 2.977, 7.272], [-10.409, 2.842, 7.344], [-8.186, 5.759, 9.258], [-0.158, 5.83, 9.378], [-4.143, 6.008, 9.357], [-2.057, 1.466, 9.283], [-10.387, 1.111, 9.363], [-6.256, 1.434, 9.374], [-10.044, 2.792, 11.068], [-3.658, 4.457, 11.201], [-7.428, 2.159, 11.695], [-7.641, 5.059, 11.744], [-1.535, 2.226, 11.712], [-1.196, 5.075, 11.75], [-11.204, 2.082, 13.083], [-4.96, 5.124, 13.154], [-11.166, 5.091, 13.236], [-5.018, 2.148, 13.326], [-0.666, 0.601, 13.617], [-0.627, 3.675, 13.661], [-6.857, 0.64, 13.813], [-6.82, 3.636, 13.821], [-8.75, 5.087, 14.367], [-8.714, 2.136, 14.387], [-2.525, 2.139, 14.369], [-2.518, 5.077, 14.401], [-10.586, 0.69, 15.034], [-10.604, 3.568, 15.032], [-4.331, 0.629, 15.07], [-4.361, 3.64, 15.116], [-0.032, 2.123, 15.581], [-0.02, 5.101, 15.63], [-6.238, 5.103, 15.697], [-6.251, 2.126, 15.72], [-1.886, 0.663, 16.275], [-1.886, 3.601, 16.286], [-8.126, 3.623, 16.308], [-8.131, 0.641, 16.323], [-10.013, 5.09, 16.905], [-3.764, 5.098, 16.972], [-9.999, 2.132, 16.929], [-3.774, 2.129, 16.956], [-5.64, 3.615, 17.612], [-11.889, 3.604, 17.543], [-5.64, 0.65, 17.601], [-11.885, 0.659, 17.546], [-7.5, 5.095, 18.215], [-1.29, 5.093, 18.174], [-7.502, 2.13, 18.212], [-1.289, 2.13, 18.174], [-3.154, 3.611, 18.849], [-9.385, 3.617, 18.819], [-3.142, 0.65, 18.848], [-9.379, 0.648, 18.808], [-5.027, 5.093, 19.501], [-11.263, 5.093, 19.418], [-5.027, 2.129, 19.502], [-11.26, 2.132, 19.43], [-0.678, 3.614, 20.061], [-6.892, 3.611, 20.114], [-0.674, 0.65, 20.06], [-6.89, 0.655, 20.124], [-2.562, 5.098, 20.753], [-8.763, 5.109, 20.723], [-2.558, 2.126, 20.726], [-8.772, 2.122, 20.706]]}}], "notes_on_the_results": {"notes": ["at electron barriers under 0.17 eV the Fermi level is inside r²SCAN's own conduction band, whose electrons may hold the barrier up", "the search could add or remove atoms at the chemical potentials given, as if from a reservoir, and the interface energy includes what that gained; had the two crystals been their only source, with pure elements left over or the alloy's proportions shifted, the same cells would give 1.07 J/m², or less if those elements reacted in turn", "the calculated gap is 0.2 to 0.4 eV narrower than the measured one"]}, "run_times": ["structure search with the learned potential PET-MAD, 6 runs (106 to 229 atoms): 586 to 1,274 s each on 16 vCPUs (AMD EPYC).", "r²SCAN relaxation in our DFT code, 2 runs (106 to 155 atoms): 1,479 to 1,522 s each on 16 vCPUs (AMD EPYC).", "a step, with no result: 28,877 s on 16 vCPUs (AMD EPYC).", "r²SCAN relaxation in our DFT code, 2 runs (212 to 229 atoms): 611 to 1,537 s each on 60 vCPUs (AMD EPYC, Intel Xeon).", "r²SCAN single point in our DFT code, 3 runs (155 to 229 atoms): 745 to 1,339 s each on 60 vCPUs (AMD EPYC, Intel Xeon)."]}